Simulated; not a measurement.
{"formula": "Sc2Cr3Ge4", "space_group": "P2_1/c", "property": "electric field gradients and quadrupole couplings", "method": {"name": "r²SCAN", "program": "dft", "known_error": "In our tests on 74 crystals, none a known magnet or with a U, 83 quadrupole couplings lay typically 10% from the measured ones, but small ones can be far off, and in four salts with nearly degenerate d orbitals Fe's Mössbauer splittings were mostly 1.6 to 3 times too large."}, "notes": ["The gradients are for atoms at rest. Vzz is the tensor's principal value of largest size. A coupling is the size of eQVzz/h, for the isotope's tabulated quadrupole moment Q (Stone, IAEA, INDC(NDS)-0833, 2021). A site's number counts its element's sites in the structure's order.", "The remaining notes are on the crystal's structure and ground state.", "A non-collinear magnetic order, of which none was calculated, may be lower.", "r²SCAN can give a metal moments that are too large, or that the real one lacks, and can choose the wrong order.", "r²SCAN's large moments on Cr made several metals' volumes over 5% too large in our tests."], "caution": "Some of these results are doubtful; see the notes after them.", "values": {"sites": {"Sc": {"Vzz_1e21_V_per_m2": -0.91, "asymmetry": 0.88, "isotope": "45Sc", "quadrupole_coupling_size_MHz": 4.81, "highest_NQR_line_MHz": 0.946}, "Cr1": {"Vzz_1e21_V_per_m2": 0.54, "asymmetry": 0.7, "isotope": "53Cr", "quadrupole_coupling_size_MHz": 1.94, "highest_NQR_line_MHz": 1.05}, "Cr2": {"Vzz_1e21_V_per_m2": 0.85, "asymmetry": 0.73, "isotope": "53Cr", "quadrupole_coupling_size_MHz": 3.07, "highest_NQR_line_MHz": 1.67}, "Ge1": {"Vzz_1e21_V_per_m2": 5.78, "asymmetry": 0.62, "isotope": "73Ge", "quadrupole_coupling_size_MHz": 27.4, "highest_NQR_line_MHz": 4.42}, "Ge2": {"Vzz_1e21_V_per_m2": 7.09, "asymmetry": 0.59, "isotope": "73Ge", "quadrupole_coupling_size_MHz": 33.6, "highest_NQR_line_MHz": 5.44}}}, "structure": {"cell": {"a": 6.851, "b": 6.864, "c": 6.699, "beta": 109.81}, "sites": [["Sc", "4e", 0.3098, 0.1755, 0.4404], ["Cr", "2a", 0, 0, 0], ["Cr", "4e", 0.2549, 0.6582, 0.2535], ["Ge", "4e", 0.0022, 0.6349, 0.8656], ["Ge", "4e", 0.4134, 0.5461, 0.6479]], "relaxed_in": "r²SCAN", "starting_structure": "a calculated one from the Alexandria database"}, "ground_state": {"method": "r²SCAN", "program": "dft", "energy_above_hull_meV_per_atom": 0, "magnetic_order": "antiferromagnetic", "kind_of_order_is_decided_in_this_method": false}, "notes_on_the_results": {"notes": ["At Cr1, Cr2, Ge1 and Ge2, a coarser mesh of k-points may change the gradient by up to a quarter, or by 0.04 × 10²¹ V/m² where it is small.", "The gradients are those of the magnetic state, whose order, uneven filling of the orbitals or slight distortion can give a site a gradient or an asymmetry that the structure's symmetry forbids. Where it makes a site's atoms differ, the largest is given. Vzz runs from −0.91 to −0.80 at Sc, from +0.67 to +0.85 at Cr2 and from +6.09 to +7.09 at Ge2. An NQR line leaves out the hyperfine field of that order, which would split it.", "Where the asymmetry is near 1, Vzz's sign and axis say little.", "The remaining notes are on the crystal's structure and ground state.", "The magnetic order is undecided, since the lowest states are too close to rank with confidence.", "In its magnetic order, a distortion shifts atoms by up to 0.09 Å, which is averaged out in the structure that is given."]}, "run_times": {"this_property": ["r²SCAN single point with electric field gradients, 2 runs (18 atoms, spin-polarised): 3.1 min (336 k-points) and 7.7 min (640 k-points) on 16 vCPUs (AMD EPYC)."]}}